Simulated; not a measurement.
{"formula": "HoSI", "space_group": "Pmmn", "property": "orbital make-up of the electronic states", "method": {"name": "r²SCAN+rVV10, with Löwdin's projections of the states", "program": "our DFT code", "known_error": "In our tests on 61 crystals, our DFT code and VASP agreed within 0.05 eV on a centre and 1 point on a share nine times in ten, but another choice of orbitals often changes a share by 10 to 60% of itself, and typically moves a centre by 0.1 eV, or by 0.3 for an early metal's d and 0.7 for a metal's p."}, "notes": ["Our DFT code projects the states on free atoms' orbitals, made orthogonal by Löwdin's method, and our own script averages over energy, so counts and shares are approximate.", "A shell's centre is the mean energy of the middle 80% of its filled states, over all its element's atoms, and its marks are the means around their 10% and 90% points. Its count includes its share of the bonds, so a formally empty shell has one too.", "Energies are from the valence-band top, and states are counted down to −17 eV. A shell may have gaps between its marks, so its centre is a mean and needn't be a level. Weight in a distant band can pull a mark far out, and the centre too.", "The shares of the highest filled and the lowest empty state are means over any states that are degenerate with them. Those within 0.3 eV can differ, since a flatter band nearby can outweigh that state.", "The rest of the states lies in shells that aren't named, such as most elements' outer s, or in no orbital, as between the atoms. Most metals' empty p shells aren't projected on, so their neighbours' counts and shares take in part of that weight.", "The d shell of Ho is wide enough to take in part of the neighbours' states, so its weight in the filled states can be too high.", "These states are calculated without spin–orbit coupling, which would split I 5p.", "The remaining notes are on the crystal's structure and ground state.", "Ho is calculated as trivalent, with its 4f electrons held in the core, so their moment and levels are left out. Its PAW file is pslibrary's, regenerated with an added f projector that was set by agreement with VASP.", "The gap in r²SCAN+rVV10 is usually too narrow, but the 4f levels that are left out, above all Pr's and Tb's, can really lie inside a wide gap, and make the real one narrower still.", "With spin–orbit coupling a gap in r²SCAN+rVV10 is usually too narrow, so it needn't be nearer the real one than the gap without.", "The ground state's values with spin–orbit coupling are our DFT code's without it, plus the changes that VASP finds in r²SCAN, since our DFT code can't add it with our PAW files that hold 4f electrons in the core."], "caution": "The crystal's structure or ground state is in some doubt; see the notes after the results.", "values": {"filled_shells": {"Ho 5d": {"electrons_per_atom": 1.8, "centre_eV": null, "lower_mark_eV": null, "upper_mark_eV": -0.9}, "S 3p": {"electrons_per_atom": 4.7, "centre_eV": -1.98, "lower_mark_eV": -3.3, "upper_mark_eV": -0.7}, "I 5p": {"electrons_per_atom": 5.3, "centre_eV": -1.22, "lower_mark_eV": -2.4, "upper_mark_eV": -0.4}}, "shares_within_0.3_eV_of_the_valence_band_top_percent": {"I 5p": 69, "S 3p": 26, "Ho 5d": 4, "the rest": 1}, "shares_within_0.3_eV_of_the_conduction_band_bottom_percent": {"Ho 5d": 77, "S 3p": 8, "I 5p": 6, "the rest": 9}, "shares_of_the_highest_filled_state_percent": {"I 5p": 63, "S 3p": 35, "the rest": 1}, "shares_of_the_lowest_empty_state_percent": {"Ho 5d": 73, "S 3p": 11, "the rest": 15}}, "structure": {"origin_choice": 2, "cell": {"a": 4.133, "b": 5.307, "c": 9.135}, "sites": [["Ho", "2a", 0.25, 0.25, 0.1209], ["S", "2b", 0.25, 0.75, 0.0724], ["I", "2b", 0.25, 0.75, 0.6393]], "relaxed_in": "r²SCAN+rVV10", "starting_structure": "a calculated one from the Materials Project"}, "ground_state": {"method": "r²SCAN+rVV10", "program": "our DFT code", "energy_above_hull_meV_per_atom": 0, "magnetic_order_without_4f_moments": "none"}, "notes_on_the_results": {"notes": ["Part of Ho 5d lies far down, among the s bands, which pull its lower mark down to −11.4 eV, and can pull its centre too, which comes out at −3.05 eV, so neither is given as a value.", "The remaining notes are on the crystal's structure and ground state.", "The ground state's band edges weren't searched for again with spin–orbit coupling, so its gap with that may be too wide."]}, "run_times": {"this_property": ["Our DFT code, r²SCAN+rVV10 single point with density of states (6 atoms, 90 k-points, 924-point k-mesh for the density of states): 18 s on 16 vCPUs (AMD EPYC)."]}}